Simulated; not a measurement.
{"formula": "MoCo2Zn2", "space_group": "Cmmm", "property": "magnetic moments under pressure", "method": {"name": "r²SCAN, from cells of slightly less and more volume with the shape and atoms relaxed, at 0 K", "program": "dft", "known_error": "In our tests of r²SCAN on three strongly magnetic metals, the net moment's fall with pressure was within 12% of the measured one in two of them, but three times too small in YFe₂, and in 29 crystals whose d ln m/d ln V was 1 or more, another meta-GGA found no magnetic order in half, and typically differed by a factor of two in the rest."}, "notes": ["The remaining notes are on the crystal's structure and ground state.", "r²SCAN puts the magnetic metals Cr, Fe and Co too low in energy beside many of their compounds, so one that has been made can seem unstable, most of all where that element is among its competing phases.", "r²SCAN can give a metal moments that are too large, or that the real one lacks, and can choose the wrong order."], "caution": "Some of these results are doubtful; see the notes after them.", "structure": {"cell": {"a": 2.71, "b": 17.982, "c": 2.74}, "sites": [["Mo", "2a", 0, 0, 0], ["Co", "4j", 0, 0.4041, 0.5], ["Zn", "4i", 0, 0.1862, 0]], "relaxed_in": "r²SCAN", "starting_structure": "a calculated one from the Alexandria database"}, "values": {"log_moment_slope_with_log_volume": 1.73, "hydrostatic_bulk_modulus_GPa": 127}, "ground_state": {"method": "r²SCAN", "program": "dft", "energy_above_hull_meV_per_atom": 127, "magnetic_order": "antiferromagnetic"}, "notes_on_the_results": {"notes": ["With 2% less and more volume (steps of 0.02 in ln V), and the shape and atoms relaxed, in the same magnetic order, the pressure changes by +2.67 and −2.41 GPa, which is a bulk modulus of 127 GPa. Each 1% of volume changes a by 0.31%, b by 0.30% and c by 0.39%.", "The integral of the spin density's size, which is 0.64 μB per atom, changes by −3.65% when squeezed and by +3.26% when stretched, so d ln m/d ln V is 1.73.", "In this method a strain lowers the structure's energy, so it is mechanically unstable, and these results are for it with its symmetry kept."]}, "run_times": {"this_property": ["r²SCAN relaxation in a fixed cell, 9 runs (10 atoms, 672 k-points, spin-polarised): from 29 s (1 step) to 2.3 min (4 steps) on 16 vCPUs (Intel Xeon), summing to 11 min."]}}